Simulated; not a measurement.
{"material": "amorphous Lu₀.₉Si₀.₁O₁.₅₅ on 4H-SiC", "family": "amorphous insulators on GaN and silicon carbide", "design": {"channel": "4H-SiC", "host": "Lu", "guest": "Si", "share": 0.1, "nitrogen": 0}, "what": "one periodic stack of partly crystallised Lu₀.₉Si₀.₁O₁.₅₅ and 4H-SiC(0001), with two interfaces", "formula": "Lu34C120H24O71Si124", "method": "Quenched from the melt with the learned potential PET-MAD, and partly relaxed in r²SCAN with the channel's inner planes held. The barriers use this stack's line-up, HSE06 edges for the channel, and dielectric-dependent PBE0 edges for the vibrating glass. The channel is two mirrored halves, whose backs are capped with hydrogen and face each other across a gap.", "check_against_measurements": {"summary": "Barriers for holes were compared with 18 photoemission values from three groups, mostly of simple oxides on GaN. A change of insulator within one group's values was 0.63 eV off, against 1.03 eV for predicting no change, but among the metal oxides alone it was hardly better than predicting no change. Barriers for electrons failed the same check (1.6 eV off, no better than no change), and oxynitrides, the interface's own dipole and the other properties are unchecked.", "properties": {"barrier for holes": {"bar": "missed, with an error in a change of 0.63 eV, where 0.5 was allowed and predicting no change gives 1.03", "least_change_taken_as_resolved": "0.65 eV"}}, "failed": {"barrier for electrons": "an error in a change of 1.63 eV, against a bar of 0.50 and 1.60 for predicting no change"}}, "known_limit": "Against 12 measured cases on GaN and SiC, ten of this method's conduction edges were within about 0.8 eV, as often high as low. MgO's was about 3 eV too low, and that of an oxide of Al and Ti 1.5 eV too high. So a change in the barrier for electrons between insulators was no better than predicting none.", "caveats": ["By our own rule, a cell is partly crystallised if its cations' strongest Bragg peak is over half a perfect crystal's. Glassy ones have 0.15 to 0.4 of it, and some lie between.", "The hybrid's gaps of these glasses can miss those of real films by about 2 eV either way. Silica's is 9.9 eV against a measured 8.9 (Afanas'ev and Stesmans, 2000), and MgO's barriers on GaN are 2.3 eV for holes and 0.1 for electrons, against a measured 1.2 and 2.8 (Supardan and colleagues, 2019)."], "quench_ps": 13.8, "partly_crystallised": true, "strongest_bragg_peak_of_the_cations": 0.597, "barriers_ev": {"electrons": 0.625, "holes": 2.117}, "r2scan_gap_at_one_k_point_ev": 3.048, "largest_force_left_ev_angstrom": 0.049, "structure_from_learned_potential": {"lattice_angstrom": [[9.228, 5.328, 0.0], [-9.228, 5.328, 0.0], [0.0, 0.0, 44.361]], "sites_fractional": [["Si", 0.0003, 0.4981, 0.6179], ["Si", 0.1676, 0.8334, 0.618], ["Si", 0.0025, 0.001, 0.6174], ["Si", 0.1554, 0.3284, 0.6181], ["Si", 0.3325, 0.6647, 0.6194], ["Si", 0.3358, 0.1696, 0.6175], ["Si", 0.4973, 0.4987, 0.6163], ["Si", 0.6645, 0.8328, 0.6188], ["Si", 0.4985, 0.0017, 0.617], ["Si", 0.6652, 0.3403, 0.6165], ["Si", 0.8365, 0.668, 0.6187], ["Si", 0.8309, 0.1716, 0.6174], ["C", 0.1669, 0.6659, 0.6046], ["C", 0.3319, 0.0001, 0.6033], ["C", 0.1667, 0.1685, 0.6038], ["C", 0.3273, 0.4969, 0.6044], ["C", 0.4978, 0.8324, 0.6043], ["C", 0.4987, 0.3348, 0.6021], ["C", 0.6678, 0.6672, 0.6043], ["C", 0.833, 0.0027, 0.6048], ["C", 0.6649, 0.1697, 0.6037], ["C", 0.8363, 0.5028, 0.6036], ["C", 0.0009, 0.8337, 0.6039], ["C", 0.9961, 0.333, 0.6027], ["Si", 0.1668, 0.6665, 0.5614], ["Si", 0.3328, 0.9998, 0.5609], ["Si", 0.1668, 0.1673, 0.5611], ["Si", 0.3318, 0.4993, 0.5613], ["Si", 0.4992, 0.8327, 0.5614], ["Si", 0.4996, 0.3334, 0.5603], ["Si", 0.6673, 0.6669, 0.5613], ["Si", 0.8332, 0.0005, 0.5615], ["Si", 0.6664, 0.1672, 0.5609], ["Si", 0.8342, 0.5008, 0.561], ["Si", 0.0001, 0.8331, 0.5611], ["Si", 0.9993, 0.3333, 0.5605], ["C", 0.1667, 0.5, 0.5469], ["C", 0.3333, 0.8333, 0.5469], ["C", 0.1667, 1.0, 0.5469], ["C", 0.3333, 0.3333, 0.5469], ["C", 0.5, 0.6667, 0.5469], ["C", 0.5, 0.1667, 0.5469], ["C", 0.6667, 0.5, 0.5469], ["C", 0.8333, 0.8333, 0.5469], ["C", 0.6667, 1.0, 0.5469], ["C", 0.8333, 0.3333, 0.5469], ["C", 0.0, 0.6667, 0.5469], ["C", 0.0, 0.1667, 0.5469], ["Si", 0.1667, 0.5, 0.5042], ["Si", 0.3333, 0.8333, 0.5042], ["Si", 0.1667, 1.0, 0.5042], ["Si", 0.3333, 0.3333, 0.5042], ["Si", 0.5, 0.6667, 0.5042], ["Si", 0.5, 0.1667, 0.5042], ["Si", 0.6667, 0.5, 0.5042], ["Si", 0.8333, 0.8333, 0.5042], ["Si", 0.6667, 1.0, 0.5042], ["Si", 0.8333, 0.3333, 0.5042], ["Si", 0.0, 0.6667, 0.5042], ["Si", 0.0, 0.1667, 0.5042], ["C", 0.1667, 0.6667, 0.49], ["C", 0.3333, 0.0, 0.49], ["C", 0.1667, 0.1667, 0.49], ["C", 0.3333, 0.5, 0.49], ["C", 0.5, 0.8333, 0.49], ["C", 0.5, 0.3333, 0.49], ["C", 0.6667, 0.6667, 0.49], ["C", 0.8333, 0.0, 0.49], ["C", 0.6667, 0.1667, 0.49], ["C", 0.8333, 0.5, 0.49], ["C", 0.0, 0.8333, 0.49], ["C", 0.0, 0.3333, 0.49], ["Si", 0.1667, 0.6667, 0.4475], ["Si", 0.3333, 0.0, 0.4475], ["Si", 0.1667, 0.1667, 0.4475], ["Si", 0.3333, 0.5, 0.4475], ["Si", 0.5, 0.8333, 0.4475], ["Si", 0.5, 0.3333, 0.4475], ["Si", 0.6667, 0.6667, 0.4475], ["Si", 0.8333, 0.0, 0.4475], ["Si", 0.6667, 0.1667, 0.4475], ["Si", 0.8333, 0.5, 0.4475], ["Si", 0.0, 0.8333, 0.4475], ["Si", 0.0, 0.3333, 0.4475], ["C", 1.0, 0.5, 0.4334], ["C", 0.1667, 0.8333, 0.4334], ["C", 0.0, 0.0, 0.4334], ["C", 0.1667, 0.3333, 0.4334], ["C", 0.3333, 0.6667, 0.4334], ["C", 0.3333, 0.1667, 0.4334], ["C", 0.5, 0.5, 0.4334], ["C", 0.6667, 0.8333, 0.4334], ["C", 0.5, 1.0, 0.4334], ["C", 0.6667, 0.3333, 0.4334], ["C", 0.8333, 0.6667, 0.4334], ["C", 0.8333, 0.1667, 0.4334], ["Si", 1.0, 0.5, 0.3907], ["Si", 0.1667, 0.8333, 0.3907], ["Si", 0.0, 0.0, 0.3907], ["Si", 0.1667, 0.3333, 0.3907], ["Si", 0.3333, 0.6667, 0.3907], ["Si", 0.3333, 0.1667, 0.3907], ["Si", 0.5, 0.5, 0.3907], ["Si", 0.6667, 0.8333, 0.3907], ["Si", 0.5, 1.0, 0.3907], ["Si", 0.6667, 0.3333, 0.3907], ["Si", 0.8333, 0.6667, 0.3907], ["Si", 0.8333, 0.1667, 0.3907], ["C", 0.1667, 0.6667, 0.3765], ["C", 0.3333, 0.0, 0.3765], ["C", 0.1667, 0.1667, 0.3765], ["C", 0.3333, 0.5, 0.3765], ["C", 0.5, 0.8333, 0.3765], ["C", 0.5, 0.3333, 0.3765], ["C", 0.6667, 0.6667, 0.3765], ["C", 0.8333, 0.0, 0.3765], ["C", 0.6667, 0.1667, 0.3765], ["C", 0.8333, 0.5, 0.3765], ["C", 0.0, 0.8333, 0.3765], ["C", 0.0, 0.3333, 0.3765], ["H", 0.1667, 0.6667, 0.3524], ["H", 0.3333, 0.0, 0.3524], ["H", 0.1667, 0.1667, 0.3524], ["H", 0.3333, 0.5, 0.3524], ["H", 0.5, 0.8333, 0.3524], ["H", 0.5, 0.3333, 0.3524], ["H", 0.6667, 0.6667, 0.3524], ["H", 0.8333, 0.0, 0.3524], ["H", 0.6667, 0.1667, 0.3524], ["H", 0.8333, 0.5, 0.3524], ["H", 0.0, 0.8333, 0.3524], ["H", 0.0, 0.3333, 0.3524], ["Si", 0.9981, 0.5046, 0.0022], ["Si", 0.168, 0.8373, 0.9993], ["Si", 0.0007, 0.0071, 1.0], ["Si", 0.1665, 0.3422, 0.0001], ["Si", 0.3315, 0.6702, 0.0036], ["Si", 0.3317, 0.1713, 0.9988], ["Si", 0.5008, 0.5047, 0.9989], ["Si", 0.6693, 0.8391, 0.0001], ["Si", 0.4995, 0.0061, 0.9991], ["Si", 0.6675, 0.3433, 0.9995], ["Si", 0.8363, 0.6753, 0.9987], ["Si", 0.8322, 0.1708, 0.9991], ["C", 0.1655, 0.6708, 0.0155], ["C", 0.3339, 0.0054, 0.0136], ["C", 0.1671, 0.1745, 0.0135], ["C", 0.3341, 0.5035, 0.0146], ["C", 0.5005, 0.8384, 0.0137], ["C", 0.4986, 0.3373, 0.0135], ["C", 0.6669, 0.6709, 0.0136], ["C", 0.8339, 0.0056, 0.014], ["C", 0.6669, 0.1728, 0.0132], ["C", 0.8336, 0.5069, 0.0142], ["C", 0.0023, 0.8403, 0.0138], ["C", 0.9986, 0.336, 0.0142], ["Si", 0.1662, 0.6677, 0.0576], ["Si", 0.3336, 0.0013, 0.0563], ["Si", 0.1669, 0.1682, 0.0565], ["Si", 0.3336, 0.4999, 0.0572], ["Si", 0.5004, 0.8346, 0.0568], ["Si", 0.4997, 0.3338, 0.0564], ["Si", 0.6668, 0.6672, 0.0564], ["Si", 0.8335, 0.0009, 0.0567], ["Si", 0.6666, 0.1678, 0.0563], ["Si", 0.8331, 0.5013, 0.0568], ["Si", 0.0003, 0.8345, 0.0564], ["Si", 0.9995, 0.333, 0.0569], ["C", 0.1667, 0.5, 0.0708], ["C", 0.3333, 0.8333, 0.0708], ["C", 0.1667, 1.0, 0.0708], ["C", 0.3333, 0.3333, 0.0708], ["C", 0.5, 0.6667, 0.0708], ["C", 0.5, 0.1667, 0.0708], ["C", 0.6667, 0.5, 0.0708], ["C", 0.8333, 0.8333, 0.0708], ["C", 0.6667, 1.0, 0.0708], ["C", 0.8333, 0.3333, 0.0708], ["C", 0.0, 0.6667, 0.0708], ["C", 0.0, 0.1667, 0.0708], ["Si", 0.1667, 0.5, 0.1135], ["Si", 0.3333, 0.8333, 0.1135], ["Si", 0.1667, 1.0, 0.1135], ["Si", 0.3333, 0.3333, 0.1135], ["Si", 0.5, 0.6667, 0.1135], ["Si", 0.5, 0.1667, 0.1135], ["Si", 0.6667, 0.5, 0.1135], ["Si", 0.8333, 0.8333, 0.1135], ["Si", 0.6667, 1.0, 0.1135], ["Si", 0.8333, 0.3333, 0.1135], ["Si", 0.0, 0.6667, 0.1135], ["Si", 0.0, 0.1667, 0.1135], ["C", 0.1667, 0.6667, 0.1277], ["C", 0.3333, 0.0, 0.1277], ["C", 0.1667, 0.1667, 0.1277], ["C", 0.3333, 0.5, 0.1277], ["C", 0.5, 0.8333, 0.1277], ["C", 0.5, 0.3333, 0.1277], ["C", 0.6667, 0.6667, 0.1277], ["C", 0.8333, 0.0, 0.1277], ["C", 0.6667, 0.1667, 0.1277], ["C", 0.8333, 0.5, 0.1277], ["C", 0.0, 0.8333, 0.1277], ["C", 0.0, 0.3333, 0.1277], ["Si", 0.1667, 0.6667, 0.1703], ["Si", 0.3333, 0.0, 0.1703], ["Si", 0.1667, 0.1667, 0.1703], ["Si", 0.3333, 0.5, 0.1703], ["Si", 0.5, 0.8333, 0.1703], ["Si", 0.5, 0.3333, 0.1703], ["Si", 0.6667, 0.6667, 0.1703], ["Si", 0.8333, 0.0, 0.1703], ["Si", 0.6667, 0.1667, 0.1703], ["Si", 0.8333, 0.5, 0.1703], ["Si", 0.0, 0.8333, 0.1703], ["Si", 0.0, 0.3333, 0.1703], ["C", 1.0, 0.5, 0.1843], ["C", 0.1667, 0.8333, 0.1843], ["C", 0.0, 0.0, 0.1843], ["C", 0.1667, 0.3333, 0.1843], ["C", 0.3333, 0.6667, 0.1843], ["C", 0.3333, 0.1667, 0.1843], ["C", 0.5, 0.5, 0.1843], ["C", 0.6667, 0.8333, 0.1843], ["C", 0.5, 1.0, 0.1843], ["C", 0.6667, 0.3333, 0.1843], ["C", 0.8333, 0.6667, 0.1843], ["C", 0.8333, 0.1667, 0.1843], ["Si", 1.0, 0.5, 0.227], ["Si", 0.1667, 0.8333, 0.227], ["Si", 0.0, 0.0, 0.227], ["Si", 0.1667, 0.3333, 0.227], ["Si", 0.3333, 0.6667, 0.227], ["Si", 0.3333, 0.1667, 0.227], ["Si", 0.5, 0.5, 0.227], ["Si", 0.6667, 0.8333, 0.227], ["Si", 0.5, 1.0, 0.227], ["Si", 0.6667, 0.3333, 0.227], ["Si", 0.8333, 0.6667, 0.227], ["Si", 0.8333, 0.1667, 0.227], ["C", 0.1667, 0.6667, 0.2412], ["C", 0.3333, 0.0, 0.2412], ["C", 0.1667, 0.1667, 0.2412], ["C", 0.3333, 0.5, 0.2412], ["C", 0.5, 0.8333, 0.2412], ["C", 0.5, 0.3333, 0.2412], ["C", 0.6667, 0.6667, 0.2412], ["C", 0.8333, 0.0, 0.2412], ["C", 0.6667, 0.1667, 0.2412], ["C", 0.8333, 0.5, 0.2412], ["C", 0.0, 0.8333, 0.2412], ["C", 0.0, 0.3333, 0.2412], ["H", 0.1667, 0.6667, 0.2654], ["H", 0.3333, 0.0, 0.2654], ["H", 0.1667, 0.1667, 0.2654], ["H", 0.3333, 0.5, 0.2654], ["H", 0.5, 0.8333, 0.2654], ["H", 0.5, 0.3333, 0.2654], ["H", 0.6667, 0.6667, 0.2654], ["H", 0.8333, 0.0, 0.2654], ["H", 0.6667, 0.1667, 0.2654], ["H", 0.8333, 0.5, 0.2654], ["H", 0.0, 0.8333, 0.2654], ["H", 0.0, 0.3333, 0.2654], ["O", 0.967, 0.9302, 0.9041], ["O", 0.501, 0.0771, 0.8492], ["Lu", 0.378, 0.8442, 0.6857], ["O", 0.9803, 0.9956, 0.8357], ["Lu", 0.5275, 0.6989, 0.7516], ["O", 0.2208, 0.7055, 0.7959], ["O", 0.6717, 0.3567, 0.9629], ["O", 0.8307, 0.6348, 0.7181], ["O", 0.8524, 0.3748, 0.6989], ["O", 0.1758, 0.5722, 0.9168], ["O", 0.5273, 0.3785, 0.9064], ["Lu", 0.2639, 0.8429, 0.7579], ["O", 0.6319, 0.8696, 0.8482], ["O", 0.317, 0.6773, 0.8588], ["Lu", 0.8842, 0.8249, 0.7464], ["Si", 0.7916, 0.443, 0.8674], ["O", 0.1705, 0.8294, 0.6554], ["Lu", 0.6822, 0.5729, 0.9286], ["O", 0.847, 0.6634, 0.656], ["Lu", 0.352, 0.8567, 0.8312], ["O", 0.9165, 0.1824, 0.7052], ["O", 0.4451, 0.5042, 0.7758], ["Lu", 0.6491, 0.5338, 0.8056], ["O", 0.485, 0.5022, 0.8368], ["O", 0.7116, 0.8527, 0.7222], ["O", 0.3418, 0.1717, 0.6538], ["Lu", 0.6537, 0.5243, 0.6851], ["O", 0.0433, 0.5958, 0.737], ["O", 0.5399, 0.0085, 0.7141], ["Lu", 0.1693, 0.0324, 0.8057], ["O", 0.3684, 0.0142, 0.7914], ["Lu", 0.4513, 0.2433, 0.8676], ["Lu", 0.014, 0.6777, 0.8087], ["Lu", 0.2931, 0.3824, 0.8097], ["O", 0.103, 0.3459, 0.8326], ["O", 0.0144, 0.5049, 0.9653], ["Si", 0.1481, 0.5283, 0.7369], ["Lu", 0.4294, 0.3426, 0.7442], ["O", 0.6736, 0.8512, 0.9631], ["Lu", 0.7095, 0.0909, 0.867], ["O", 0.8333, 0.1924, 0.6554], ["Lu", 0.4963, 0.81, 0.9361], ["O", 0.5888, 0.3337, 0.7137], ["O", 0.7394, 0.3007, 0.89], ["Lu", 0.9524, 0.8095, 0.865], ["O", 0.3132, 0.1685, 0.9619], ["O", 0.7753, 0.1491, 0.8209], ["O", 0.8298, 0.1712, 0.9615], ["Lu", 0.0058, 0.6553, 0.6886], ["O", 0.5775, 0.6917, 0.9108], ["O", 0.3333, 0.6583, 0.6569], ["O", 0.258, 0.1344, 0.8996], ["Lu", 0.9421, 0.3401, 0.8016], ["Lu", 0.1329, 0.4854, 0.8727], ["Lu", 0.7114, 0.0386, 0.7444], ["O", 0.2513, 0.385, 0.8885], ["O", 0.1112, 0.405, 0.7626], ["Lu", 0.1459, 0.9785, 0.9354], ["O", 0.8174, 0.5855, 0.8869], ["O", 0.5052, 0.0056, 0.962], ["O", 0.0089, 0.9872, 0.7145], ["Lu", 0.3381, 0.3373, 0.9284], ["O", 0.7645, 0.2346, 0.7652], ["O", 0.3136, 0.6702, 0.7333], ["Lu", 0.6332, 0.1995, 0.6843], ["O", 0.9032, 0.0415, 0.769], ["Lu", 0.6724, 0.1974, 0.9357], ["O", 0.1218, 0.32, 0.6554], ["Lu", 0.0747, 0.1919, 0.7396], ["O", 0.7152, 0.7341, 0.7794], ["O", 0.8363, 0.6809, 0.9626], ["O", 0.2144, 0.8681, 0.7102], ["Si", 0.9661, 0.3303, 0.6804], ["Lu", 0.5929, 0.1789, 0.8019], ["O", 0.5833, 0.3456, 0.7762], ["O", 0.2583, 0.2527, 0.7095], ["O", 0.919, 0.164, 0.891], ["Lu", 0.7875, 0.4265, 0.7441], ["O", 0.3136, 0.657, 0.9659], ["Lu", 0.7721, 0.9277, 0.8092], ["O", 0.1723, 0.3767, 0.9616], ["Si", 0.1607, 0.5233, 0.9504], ["O", 0.0045, 0.4849, 0.6555], ["O", 0.6619, 0.3779, 0.8413], ["O", 0.5004, 0.0105, 0.654], ["Lu", 0.8385, 0.9736, 0.6832], ["O", 0.2838, 0.2075, 0.8366], ["O", 0.9454, 0.4869, 0.8497], ["O", 0.5753, 0.9009, 0.7784], ["Lu", 0.8487, 0.0143, 0.929], ["O", 0.6385, 0.9988, 0.9118], ["O", 0.0673, 0.8451, 0.7743], ["Lu", 0.1022, 0.1675, 0.87], ["O", 0.6651, 0.8346, 0.6552], ["O", 0.1219, 0.4429, 0.7039], ["Lu", 0.1884, 0.0389, 0.6857], ["O", 0.4947, 0.5011, 0.9621], ["O", 0.4941, 0.5376, 0.715], ["Lu", 0.502, 0.6609, 0.8662], ["O", 0.1735, 0.8368, 0.963], ["O", 0.4898, 0.4941, 0.653], ["O", 0.0042, 0.0205, 0.9629], ["O", 0.0119, 0.9994, 0.6543], ["O", 0.2316, 0.2117, 0.7744], ["O", 0.6601, 0.3586, 0.6527], ["Lu", 0.3181, 0.4551, 0.6827], ["O", 0.1499, 0.8539, 0.8417], ["O", 0.8632, 0.4874, 0.7895], ["O", 0.8359, 0.6959, 0.828]]}, "structure_after_r2scan": {"lattice_angstrom": [[9.228, 5.328, 0.0], [-9.228, 5.328, 0.0], [0.0, 0.0, 44.361]], "sites_fractional": [["Si", 0.0009, 0.4947, 0.6171], ["Si", 0.163, 0.828, 0.6177], ["Si", 0.0018, 0.9967, 0.6177], ["Si", 0.157, 0.3266, 0.6162], ["Si", 0.3311, 0.6625, 0.6185], ["Si", 0.3323, 0.1705, 0.6175], ["Si", 0.5014, 0.4997, 0.6171], ["Si", 0.6626, 0.8318, 0.6189], ["Si", 0.4958, 0.9992, 0.6179], ["Si", 0.6658, 0.3354, 0.617], ["Si", 0.8362, 0.6645, 0.6194], ["Si", 0.8336, 0.167, 0.6172], ["C", 0.1657, 0.6636, 0.6037], ["C", 0.3298, 0.9996, 0.6044], ["C", 0.1643, 0.1648, 0.603], ["C", 0.3301, 0.4952, 0.6043], ["C", 0.4971, 0.832, 0.604], ["C", 0.4997, 0.3333, 0.6028], ["C", 0.6687, 0.6673, 0.6046], ["C", 0.8329, 0.9987, 0.6047], ["C", 0.6652, 0.1657, 0.6043], ["C", 0.8352, 0.4992, 0.6038], ["C", 0.9986, 0.83, 0.6035], ["C", 0.9963, 0.3301, 0.6019], ["Si", 0.1665, 0.6662, 0.5612], ["Si", 0.3324, 0.9998, 0.5614], ["Si", 0.1663, 0.1662, 0.5608], ["Si", 0.3327, 0.499, 0.5613], ["Si", 0.4993, 0.833, 0.5614], ["Si", 0.4998, 0.3332, 0.5607], ["Si", 0.6676, 0.667, 0.5616], ["Si", 0.8332, 0.9996, 0.5615], ["Si", 0.6664, 0.1663, 0.5612], ["Si", 0.834, 0.5004, 0.5612], ["Si", 0.9993, 0.8323, 0.5611], ["Si", 0.9992, 0.3327, 0.5602], ["C", 0.1667, 0.5, 0.5469], ["C", 0.3333, 0.8333, 0.5469], ["C", 0.1667, 1.0, 0.5469], ["C", 0.3333, 0.3333, 0.5469], ["C", 0.5, 0.6667, 0.5469], ["C", 0.5, 0.1667, 0.5469], ["C", 0.6667, 0.5, 0.5469], ["C", 0.8333, 0.8333, 0.5469], ["C", 0.6667, 1.0, 0.5469], ["C", 0.8333, 0.3333, 0.5469], ["C", 0.0, 0.6667, 0.5469], ["C", 0.0, 0.1667, 0.5469], ["Si", 0.1667, 0.5, 0.5042], ["Si", 0.3333, 0.8333, 0.5042], ["Si", 0.1667, 1.0, 0.5042], ["Si", 0.3333, 0.3333, 0.5042], ["Si", 0.5, 0.6667, 0.5042], ["Si", 0.5, 0.1667, 0.5042], ["Si", 0.6667, 0.5, 0.5042], ["Si", 0.8333, 0.8333, 0.5042], ["Si", 0.6667, 1.0, 0.5042], ["Si", 0.8333, 0.3333, 0.5042], ["Si", 0.0, 0.6667, 0.5042], ["Si", 0.0, 0.1667, 0.5042], ["C", 0.1667, 0.6667, 0.49], ["C", 0.3333, 0.0, 0.49], ["C", 0.1667, 0.1667, 0.49], ["C", 0.3333, 0.5, 0.49], ["C", 0.5, 0.8333, 0.49], ["C", 0.5, 0.3333, 0.49], ["C", 0.6667, 0.6667, 0.49], ["C", 0.8333, 0.0, 0.49], ["C", 0.6667, 0.1667, 0.49], ["C", 0.8333, 0.5, 0.49], ["C", 0.0, 0.8333, 0.49], ["C", 0.0, 0.3333, 0.49], ["Si", 0.1667, 0.6667, 0.4475], ["Si", 0.3333, 0.0, 0.4475], ["Si", 0.1667, 0.1667, 0.4475], ["Si", 0.3333, 0.5, 0.4475], ["Si", 0.5, 0.8333, 0.4475], ["Si", 0.5, 0.3333, 0.4475], ["Si", 0.6667, 0.6667, 0.4475], ["Si", 0.8333, 0.0, 0.4475], ["Si", 0.6667, 0.1667, 0.4475], ["Si", 0.8333, 0.5, 0.4475], ["Si", 0.0, 0.8333, 0.4475], ["Si", 0.0, 0.3333, 0.4475], ["C", 1.0, 0.5, 0.4334], ["C", 0.1667, 0.8333, 0.4334], ["C", 0.0, 0.0, 0.4334], ["C", 0.1667, 0.3333, 0.4334], ["C", 0.3333, 0.6667, 0.4334], ["C", 0.3333, 0.1667, 0.4334], ["C", 0.5, 0.5, 0.4334], ["C", 0.6667, 0.8333, 0.4334], ["C", 0.5, 1.0, 0.4334], ["C", 0.6667, 0.3333, 0.4334], ["C", 0.8333, 0.6667, 0.4334], ["C", 0.8333, 0.1667, 0.4334], ["Si", 1.0, 0.5, 0.3907], ["Si", 0.1667, 0.8333, 0.3907], ["Si", 0.0, 0.0, 0.3907], ["Si", 0.1667, 0.3333, 0.3907], ["Si", 0.3333, 0.6667, 0.3907], ["Si", 0.3333, 0.1667, 0.3907], ["Si", 0.5, 0.5, 0.3907], ["Si", 0.6667, 0.8333, 0.3907], ["Si", 0.5, 1.0, 0.3907], ["Si", 0.6667, 0.3333, 0.3907], ["Si", 0.8333, 0.6667, 0.3907], ["Si", 0.8333, 0.1667, 0.3907], ["C", 0.1667, 0.6667, 0.3765], ["C", 0.3333, 0.0, 0.3765], ["C", 0.1667, 0.1667, 0.3765], ["C", 0.3333, 0.5, 0.3765], ["C", 0.5, 0.8333, 0.3765], ["C", 0.5, 0.3333, 0.3765], ["C", 0.6667, 0.6667, 0.3765], ["C", 0.8333, 0.0, 0.3765], ["C", 0.6667, 0.1667, 0.3765], ["C", 0.8333, 0.5, 0.3765], ["C", 0.0, 0.8333, 0.3765], ["C", 0.0, 0.3333, 0.3765], ["H", 0.1667, 0.6667, 0.3524], ["H", 0.3333, 0.0, 0.3524], ["H", 0.1667, 0.1667, 0.3524], ["H", 0.3333, 0.5, 0.3524], ["H", 0.5, 0.8333, 0.3524], ["H", 0.5, 0.3333, 0.3524], ["H", 0.6667, 0.6667, 0.3524], ["H", 0.8333, 0.0, 0.3524], ["H", 0.6667, 0.1667, 0.3524], ["H", 0.8333, 0.5, 0.3524], ["H", 0.0, 0.8333, 0.3524], ["H", 0.0, 0.3333, 0.3524], ["Si", 0.0005, 0.5011, 0.0017], ["Si", 0.1687, 0.8319, 0.9998], ["Si", 0.0015, 0.0034, 0.0003], ["Si", 0.1678, 0.337, 0.0007], ["Si", 0.3321, 0.666, 0.0033], ["Si", 0.3321, 0.1658, 0.9996], ["Si", 0.5008, 0.4992, 0.9994], ["Si", 0.6709, 0.8349, 0.0001], ["Si", 0.4992, 0.0006, 0.9987], ["Si", 0.6696, 0.3397, 0.9998], ["Si", 0.8378, 0.6717, 0.999], ["Si", 0.833, 0.1675, 0.9987], ["C", 0.1666, 0.6668, 0.0157], ["C", 0.3345, 0.0007, 0.0138], ["C", 0.1678, 0.1704, 0.0138], ["C", 0.3351, 0.5002, 0.0148], ["C", 0.5014, 0.8343, 0.0135], ["C", 0.4997, 0.3329, 0.0138], ["C", 0.6676, 0.667, 0.0136], ["C", 0.8346, 0.0025, 0.0139], ["C", 0.6671, 0.1687, 0.0129], ["C", 0.8359, 0.5039, 0.0142], ["C", 0.0032, 0.8371, 0.0139], ["C", 0.9992, 0.3324, 0.0141], ["Si", 0.1662, 0.6669, 0.0575], ["Si", 0.3338, 0.0004, 0.0564], ["Si", 0.1668, 0.1675, 0.0567], ["Si", 0.3338, 0.4995, 0.0572], ["Si", 0.5003, 0.8337, 0.0567], ["Si", 0.4998, 0.3329, 0.0564], ["Si", 0.6668, 0.6665, 0.0563], ["Si", 0.8336, 0.0005, 0.0566], ["Si", 0.6665, 0.1669, 0.0561], ["Si", 0.8338, 0.5009, 0.0567], ["Si", 0.0004, 0.8339, 0.0564], ["Si", 0.9994, 0.3324, 0.0568], ["C", 0.1667, 0.5, 0.0708], ["C", 0.3333, 0.8333, 0.0708], ["C", 0.1667, 1.0, 0.0708], ["C", 0.3333, 0.3333, 0.0708], ["C", 0.5, 0.6667, 0.0708], ["C", 0.5, 0.1667, 0.0708], ["C", 0.6667, 0.5, 0.0708], ["C", 0.8333, 0.8333, 0.0708], ["C", 0.6667, 1.0, 0.0708], ["C", 0.8333, 0.3333, 0.0708], ["C", 0.0, 0.6667, 0.0708], ["C", 0.0, 0.1667, 0.0708], ["Si", 0.1667, 0.5, 0.1135], ["Si", 0.3333, 0.8333, 0.1135], ["Si", 0.1667, 1.0, 0.1135], ["Si", 0.3333, 0.3333, 0.1135], ["Si", 0.5, 0.6667, 0.1135], ["Si", 0.5, 0.1667, 0.1135], ["Si", 0.6667, 0.5, 0.1135], ["Si", 0.8333, 0.8333, 0.1135], ["Si", 0.6667, 1.0, 0.1135], ["Si", 0.8333, 0.3333, 0.1135], ["Si", 0.0, 0.6667, 0.1135], ["Si", 0.0, 0.1667, 0.1135], ["C", 0.1667, 0.6667, 0.1277], ["C", 0.3333, 0.0, 0.1277], ["C", 0.1667, 0.1667, 0.1277], ["C", 0.3333, 0.5, 0.1277], ["C", 0.5, 0.8333, 0.1277], ["C", 0.5, 0.3333, 0.1277], ["C", 0.6667, 0.6667, 0.1277], ["C", 0.8333, 0.0, 0.1277], ["C", 0.6667, 0.1667, 0.1277], ["C", 0.8333, 0.5, 0.1277], ["C", 0.0, 0.8333, 0.1277], ["C", 0.0, 0.3333, 0.1277], ["Si", 0.1667, 0.6667, 0.1703], ["Si", 0.3333, 0.0, 0.1703], ["Si", 0.1667, 0.1667, 0.1703], ["Si", 0.3333, 0.5, 0.1703], ["Si", 0.5, 0.8333, 0.1703], ["Si", 0.5, 0.3333, 0.1703], ["Si", 0.6667, 0.6667, 0.1703], ["Si", 0.8333, 0.0, 0.1703], ["Si", 0.6667, 0.1667, 0.1703], ["Si", 0.8333, 0.5, 0.1703], ["Si", 0.0, 0.8333, 0.1703], ["Si", 0.0, 0.3333, 0.1703], ["C", 1.0, 0.5, 0.1843], ["C", 0.1667, 0.8333, 0.1843], ["C", 0.0, 0.0, 0.1843], ["C", 0.1667, 0.3333, 0.1843], ["C", 0.3333, 0.6667, 0.1843], ["C", 0.3333, 0.1667, 0.1843], ["C", 0.5, 0.5, 0.1843], ["C", 0.6667, 0.8333, 0.1843], ["C", 0.5, 1.0, 0.1843], ["C", 0.6667, 0.3333, 0.1843], ["C", 0.8333, 0.6667, 0.1843], ["C", 0.8333, 0.1667, 0.1843], ["Si", 1.0, 0.5, 0.227], ["Si", 0.1667, 0.8333, 0.227], ["Si", 0.0, 0.0, 0.227], ["Si", 0.1667, 0.3333, 0.227], ["Si", 0.3333, 0.6667, 0.227], ["Si", 0.3333, 0.1667, 0.227], ["Si", 0.5, 0.5, 0.227], ["Si", 0.6667, 0.8333, 0.227], ["Si", 0.5, 1.0, 0.227], ["Si", 0.6667, 0.3333, 0.227], ["Si", 0.8333, 0.6667, 0.227], ["Si", 0.8333, 0.1667, 0.227], ["C", 0.1667, 0.6667, 0.2412], ["C", 0.3333, 0.0, 0.2412], ["C", 0.1667, 0.1667, 0.2412], ["C", 0.3333, 0.5, 0.2412], ["C", 0.5, 0.8333, 0.2412], ["C", 0.5, 0.3333, 0.2412], ["C", 0.6667, 0.6667, 0.2412], ["C", 0.8333, 0.0, 0.2412], ["C", 0.6667, 0.1667, 0.2412], ["C", 0.8333, 0.5, 0.2412], ["C", 0.0, 0.8333, 0.2412], ["C", 0.0, 0.3333, 0.2412], ["H", 0.1667, 0.6667, 0.2654], ["H", 0.3333, 0.0, 0.2654], ["H", 0.1667, 0.1667, 0.2654], ["H", 0.3333, 0.5, 0.2654], ["H", 0.5, 0.8333, 0.2654], ["H", 0.5, 0.3333, 0.2654], ["H", 0.6667, 0.6667, 0.2654], ["H", 0.8333, 0.0, 0.2654], ["H", 0.6667, 0.1667, 0.2654], ["H", 0.8333, 0.5, 0.2654], ["H", 0.0, 0.8333, 0.2654], ["H", 0.0, 0.3333, 0.2654], ["O", 0.9732, 0.9161, 0.9028], ["O", 0.5143, 0.06, 0.8503], ["Lu", 0.4318, 0.8272, 0.6855], ["O", 0.9865, 0.9572, 0.8364], ["Lu", 0.5395, 0.6595, 0.7524], ["O", 0.2497, 0.682, 0.7965], ["O", 0.6785, 0.3543, 0.9631], ["O", 0.85, 0.6031, 0.7187], ["O", 0.8839, 0.3533, 0.6999], ["O", 0.183, 0.542, 0.9159], ["O", 0.5371, 0.3422, 0.9102], ["Lu", 0.2752, 0.8091, 0.758], ["O", 0.6188, 0.8336, 0.848], ["O", 0.3135, 0.6355, 0.8578], ["Lu", 0.8984, 0.7819, 0.7469], ["Si", 0.8036, 0.4275, 0.8695], ["O", 0.1545, 0.8167, 0.6547], ["Lu", 0.6861, 0.5513, 0.9308], ["O", 0.8466, 0.6551, 0.6567], ["Lu", 0.3818, 0.8283, 0.8311], ["O", 0.9686, 0.1711, 0.7021], ["O", 0.4635, 0.4727, 0.7788], ["Lu", 0.6618, 0.5107, 0.8081], ["O", 0.4949, 0.458, 0.8404], ["O", 0.7285, 0.8107, 0.7239], ["O", 0.3265, 0.1866, 0.6542], ["Lu", 0.6671, 0.504, 0.6862], ["O", 0.0754, 0.5785, 0.7354], ["O", 0.6281, 0.9921, 0.7057], ["Lu", 0.1864, 0.9917, 0.807], ["O", 0.3893, 0.9912, 0.7909], ["Lu", 0.4626, 0.2292, 0.8679], ["Lu", 0.038, 0.6285, 0.8117], ["Lu", 0.303, 0.3458, 0.8113], ["O", 0.1065, 0.31, 0.8312], ["O", 0.021, 0.5005, 0.9647], ["Si", 0.178, 0.5067, 0.7337], ["Lu", 0.4518, 0.3105, 0.7463], ["O", 0.6782, 0.8447, 0.963], ["Lu", 0.7168, 0.0737, 0.8674], ["O", 0.846, 0.1846, 0.6551], ["Lu", 0.5018, 0.7944, 0.9358], ["O", 0.6138, 0.3082, 0.7153], ["O", 0.7548, 0.2831, 0.8909], ["Lu", 0.9713, 0.7776, 0.8654], ["O", 0.3123, 0.1565, 0.9627], ["O", 0.7798, 0.1098, 0.8209], ["O", 0.8284, 0.165, 0.9611], ["Lu", 0.0291, 0.6362, 0.6872], ["O", 0.5708, 0.6621, 0.9121], ["O", 0.3305, 0.6572, 0.655], ["O", 0.2668, 0.1115, 0.9007], ["Lu", 0.9572, 0.2656, 0.7944], ["Lu", 0.1296, 0.4404, 0.8729], ["Lu", 0.722, 0.997, 0.7472], ["O", 0.2728, 0.3616, 0.8866], ["O", 0.1367, 0.3736, 0.7574], ["Lu", 0.145, 0.9652, 0.9367], ["O", 0.8112, 0.5638, 0.8888], ["O", 0.5035, 0.9953, 0.9615], ["O", 0.022, 0.9465, 0.7151], ["Lu", 0.3465, 0.3214, 0.929], ["O", 0.7559, 0.1911, 0.7635], ["O", 0.3423, 0.6516, 0.7341], ["Lu", 0.6647, 0.1873, 0.6837], ["O", 0.9198, 0.0409, 0.7725], ["Lu", 0.6626, 0.1867, 0.9357], ["O", 0.1262, 0.3106, 0.6535], ["Lu", 0.0945, 0.1523, 0.7396], ["O", 0.7343, 0.7111, 0.7815], ["O", 0.8415, 0.6783, 0.9628], ["O", 0.2675, 0.8601, 0.7088], ["Si", 0.9959, 0.3148, 0.6789], ["Lu", 0.6115, 0.1608, 0.8026], ["O", 0.6217, 0.3388, 0.7777], ["O", 0.28, 0.204, 0.7123], ["O", 0.9372, 0.1572, 0.8901], ["Lu", 0.8186, 0.4011, 0.7444], ["O", 0.3146, 0.6493, 0.9655], ["Lu", 0.7788, 0.8949, 0.8117], ["O", 0.1751, 0.3653, 0.9622], ["Si", 0.1646, 0.5103, 0.9504], ["O", 0.0113, 0.4774, 0.6543], ["O", 0.6818, 0.3565, 0.8421], ["O", 0.4928, 0.0065, 0.6551], ["Lu", 0.8378, 0.9509, 0.6847], ["O", 0.2874, 0.1703, 0.8378], ["O", 0.9668, 0.4908, 0.8558], ["O", 0.5785, 0.8577, 0.7787], ["Lu", 0.8558, 0.0098, 0.9293], ["O", 0.6463, 0.985, 0.9118], ["O", 0.0792, 0.8055, 0.7755], ["Lu", 0.1071, 0.1283, 0.8708], ["O", 0.6572, 0.8374, 0.6555], ["O", 0.1598, 0.4371, 0.6997], ["Lu", 0.1981, 0.0035, 0.684], ["O", 0.4948, 0.4893, 0.9625], ["O", 0.4949, 0.4922, 0.7162], ["Lu", 0.4938, 0.6176, 0.8679], ["O", 0.1744, 0.8254, 0.9635], ["O", 0.5069, 0.4983, 0.654], ["O", 0.0059, 0.0147, 0.9631], ["O", 0.0121, 0.9907, 0.6544], ["O", 0.2481, 0.1782, 0.7761], ["O", 0.6639, 0.3439, 0.6537], ["Lu", 0.3218, 0.3748, 0.6811], ["O", 0.1724, 0.8271, 0.8422], ["O", 0.9145, 0.4368, 0.7892], ["O", 0.8608, 0.6596, 0.8282]]}, "definitions": "The barrier for holes is the channel's valence edge less the insulator's, and that for electrons is the insulator's conduction edge less the channel's. By our own rule, the glass's valence edge passes over one filled level for every 20 anions, which in oxides usually puts it 0.2 to 0.7 eV under the highest, and with nitrogen can put it further. Its conduction edge passes over up to as many empty levels that are spread over fewer than ten atoms.", "run_times": ["r²SCAN and HSE06 on the channel's crystal (8 atoms): 8 s on 16 vCPUs (Intel Xeon).", "melt, quench and vibrations of the glass with PET-MAD, 6 runs (102 atoms): 2,100 to 2,197 s each on 4 vCPUs (AMD EPYC).", "r²SCAN relaxation of the glass in the DFT code, 6 runs (102 atoms): 210 to 1,377 s each on 16 vCPUs (AMD EPYC, Intel Xeon).", "levels of the glass in the DFT code, once with HSE06 and twice with dielectric-dependent PBE0, 6 runs (102 atoms): 785 to 1,165 s each on 16 vCPUs (AMD EPYC, Intel Xeon).", "melt and quench of the insulator on the channel with PET-MAD, 10 runs (277 atoms): 814 to 1,359 s each on 16 vCPUs (AMD EPYC, Intel Xeon).", "r²SCAN relaxation of the stack in the DFT code, 10 runs (373 atoms): 285 to 1,320 s each on 16 vCPUs (Intel Xeon)."]}